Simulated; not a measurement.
{"series": "recombinative desorption, as the crystal changes (reaction: H* + H* → H₂(g); face: (001)-2×1; cover of the other sites: H; site: two neighbouring top atoms that aren't dimerised, of which only the first reacts; strain: strained by −1.5% in its plane)", "what_changes": "the crystal", "about": "These values are gathered from the members' own records, and the series may have further members that aren't given here. A pair of members is compared in the methods that have both. The methods disagree on it if two put it in opposite orders, each by more than any stated margin, and it's otherwise too close to tell if one is within that margin. Signs are counted likewise. A percentage is null where the mean size is within the margin. Agreement between methods doesn't show that they're right.", "quantities": [{"quantity": "the barrier from the lowest earlier minimum on the surface to the saddle, in eV", "methods_and_checks": ["Plane-wave PAW DFT on slabs in the DFT code, with no zero-point terms. A learned potential proposed the structures, r²SCAN+rVV10 converged them, and any other method is a single point on those. This sort of step missed our check against measurements. Against 6 measured barriers to the desorption of H₂ from Si, Ge and diamond, and of HCl and HBr from Ge, with zero-point terms added and the lowest of our mechanisms for each, r²SCAN+rVV10 was off by 0.33 eV on average (15% of their mean size), and too high in 4. On the same structures the error was 0.34 eV (15%) in HSE06-D3(BJ), 0.43 eV (19%) in rev-vdW-DF2, 0.49 eV (21%) in RPBE. Of 8 differences over 0.3 eV between those cases, r²SCAN+rVV10 had the right sign in 8, and was off by 0.63 eV (39%) on average. Most of the references rest on desorption peaks with an assumed prefactor, and are uncertain by about 15%. The largest misses, on diamond, are each for one mechanism. RPBE has no dispersion term, so can put a state that dispersion binds, as it does a large adsorbed molecule, far too high. The methods' agreement is therefore also counted without it. A value “on a cluster” is a hybrid's on the slab, corrected to the named method on a cluster that is cut from it, and so isn't independent of that hybrid's."], "members": [{"member": "Ge, with both atoms from the first of two neighbouring top atoms that aren't dimerised (GeH–H and GeH–H)", "note": "Its own record lists a doubt.", "r²SCAN+rVV10": 1.66, "CCSD(T) on a cluster": 1.83, "HSE06-D3(BJ)": 1.73, "rev-vdW-DF2": 1.49, "RPBE": 1.55, "ωB97M-V": 1.83}, {"member": "Si, with both atoms from the first of two neighbouring top atoms that aren't dimerised (SiH–H and SiH–H)", "note": "Its own record lists a doubt.", "r²SCAN+rVV10": 1.94, "CCSD(T) on a cluster": 2.08, "HSE06-D3(BJ)": 1.83, "rev-vdW-DF2": 1.76, "RPBE": 1.79, "ωB97M-V": 1.99}], "agreement": {"margin": 0.03, "all methods but CCSD(T) on a cluster and RPBE": {"on_each_member's_sign": {"agree": 2, "disagree": 0}, "on_each_pair's_order": {"agree": 1, "disagree": 0}}, "all methods": {"on_each_member's_sign": {"agree": 2, "disagree": 0}, "on_each_pair's_order": {"agree": 1, "disagree": 0}}, "HSE06-D3(BJ) against r²SCAN+rVV10": {"on_each_member's_sign": {"agree": 2, "disagree": 0}, "on_each_pair's_order": {"agree": 1, "disagree": 0}, "mean_difference": -0.02, "mean_absolute_difference_as_percent_of_the_mean_size": 5.0, "mean_absolute_difference_in_changes_between_members_as_percent_of_their_mean_size": 64.3}, "rev-vdW-DF2 against r²SCAN+rVV10": {"on_each_member's_sign": {"agree": 2, "disagree": 0}, "on_each_pair's_order": {"agree": 1, "disagree": 0}, "mean_difference": -0.175, "mean_absolute_difference_as_percent_of_the_mean_size": 9.7, "mean_absolute_difference_in_changes_between_members_as_percent_of_their_mean_size": 3.6}, "ωB97M-V against r²SCAN+rVV10": {"on_each_member's_sign": {"agree": 2, "disagree": 0}, "on_each_pair's_order": {"agree": 1, "disagree": 0}, "mean_difference": 0.11, "mean_absolute_difference_as_percent_of_the_mean_size": 6.1, "mean_absolute_difference_in_changes_between_members_as_percent_of_their_mean_size": 42.9}, "CCSD(T) on a cluster against r²SCAN+rVV10": {"on_each_member's_sign": {"agree": 2, "disagree": 0}, "on_each_pair's_order": {"agree": 1, "disagree": 0}, "mean_difference": 0.155, "mean_absolute_difference_as_percent_of_the_mean_size": 8.6, "mean_absolute_difference_in_changes_between_members_as_percent_of_their_mean_size": 10.7}, "RPBE against r²SCAN+rVV10": {"on_each_member's_sign": {"agree": 2, "disagree": 0}, "on_each_pair's_order": {"agree": 1, "disagree": 0}, "mean_difference": -0.13, "mean_absolute_difference_as_percent_of_the_mean_size": 7.2, "mean_absolute_difference_in_changes_between_members_as_percent_of_their_mean_size": 14.3}}}, {"quantity": "the largest rise on the whole way from the reactants to the products, any desorption included, in eV", "methods_and_checks": ["Plane-wave PAW DFT on slabs in the DFT code, with no zero-point terms. A learned potential proposed the structures, r²SCAN+rVV10 converged them, and any other method is a single point on those. This sort of step missed our check against measurements. Against 6 measured barriers to the desorption of H₂ from Si, Ge and diamond, and of HCl and HBr from Ge, with zero-point terms added and the lowest of our mechanisms for each, r²SCAN+rVV10 was off by 0.33 eV on average (15% of their mean size), and too high in 4. On the same structures the error was 0.34 eV (15%) in HSE06-D3(BJ), 0.43 eV (19%) in rev-vdW-DF2, 0.49 eV (21%) in RPBE. Of 8 differences over 0.3 eV between those cases, r²SCAN+rVV10 had the right sign in 8, and was off by 0.63 eV (39%) on average. Most of the references rest on desorption peaks with an assumed prefactor, and are uncertain by about 15%. The largest misses, on diamond, are each for one mechanism. RPBE has no dispersion term, so can put a state that dispersion binds, as it does a large adsorbed molecule, far too high. The methods' agreement is therefore also counted without it. A value “on a cluster” is a hybrid's on the slab, corrected to the named method on a cluster that is cut from it, and so isn't independent of that hybrid's."], "members": [{"member": "Ge, with both atoms from the first of two neighbouring top atoms that aren't dimerised (GeH–H and GeH–H)", "note": "Its own record lists a doubt.", "r²SCAN+rVV10": 1.66, "CCSD(T) on a cluster": 1.83, "HSE06-D3(BJ)": 1.73, "rev-vdW-DF2": 1.49, "RPBE": 1.55, "ωB97M-V": 1.83}, {"member": "Si, with both atoms from the first of two neighbouring top atoms that aren't dimerised (SiH–H and SiH–H)", "note": "Its own record lists a doubt.", "r²SCAN+rVV10": 1.94, "CCSD(T) on a cluster": 2.12, "HSE06-D3(BJ)": 1.83, "rev-vdW-DF2": 1.76, "RPBE": 1.79, "ωB97M-V": 2.04}], "agreement": {"margin": 0.03, "all methods but CCSD(T) on a cluster and RPBE": {"on_each_member's_sign": {"agree": 2, "disagree": 0}, "on_each_pair's_order": {"agree": 1, "disagree": 0}}, "all methods": {"on_each_member's_sign": {"agree": 2, "disagree": 0}, "on_each_pair's_order": {"agree": 1, "disagree": 0}}, "HSE06-D3(BJ) against r²SCAN+rVV10": {"on_each_member's_sign": {"agree": 2, "disagree": 0}, "on_each_pair's_order": {"agree": 1, "disagree": 0}, "mean_difference": -0.02, "mean_absolute_difference_as_percent_of_the_mean_size": 5.0, "mean_absolute_difference_in_changes_between_members_as_percent_of_their_mean_size": 64.3}, "rev-vdW-DF2 against r²SCAN+rVV10": {"on_each_member's_sign": {"agree": 2, "disagree": 0}, "on_each_pair's_order": {"agree": 1, "disagree": 0}, "mean_difference": -0.175, "mean_absolute_difference_as_percent_of_the_mean_size": 9.7, "mean_absolute_difference_in_changes_between_members_as_percent_of_their_mean_size": 3.6}, "ωB97M-V against r²SCAN+rVV10": {"on_each_member's_sign": {"agree": 2, "disagree": 0}, "on_each_pair's_order": {"agree": 1, "disagree": 0}, "mean_difference": 0.135, "mean_absolute_difference_as_percent_of_the_mean_size": 7.5, "mean_absolute_difference_in_changes_between_members_as_percent_of_their_mean_size": 25.0}, "CCSD(T) on a cluster against r²SCAN+rVV10": {"on_each_member's_sign": {"agree": 2, "disagree": 0}, "on_each_pair's_order": {"agree": 1, "disagree": 0}, "mean_difference": 0.175, "mean_absolute_difference_as_percent_of_the_mean_size": 9.7, "mean_absolute_difference_in_changes_between_members_as_percent_of_their_mean_size": 3.6}, "RPBE against r²SCAN+rVV10": {"on_each_member's_sign": {"agree": 2, "disagree": 0}, "on_each_pair's_order": {"agree": 1, "disagree": 0}, "mean_difference": -0.13, "mean_absolute_difference_as_percent_of_the_mean_size": 7.2, "mean_absolute_difference_in_changes_between_members_as_percent_of_their_mean_size": 14.3}}}, {"quantity": "the reaction energy, in eV", "methods_and_checks": ["Plane-wave PAW DFT on slabs in the DFT code, with no zero-point terms. A learned potential proposed the structures, r²SCAN+rVV10 converged them, and any other method is a single point on those. This sort of step missed our check against measurements. Against 6 measured barriers to the desorption of H₂ from Si, Ge and diamond, and of HCl and HBr from Ge, with zero-point terms added and the lowest of our mechanisms for each, r²SCAN+rVV10 was off by 0.33 eV on average (15% of their mean size), and too high in 4. On the same structures the error was 0.34 eV (15%) in HSE06-D3(BJ), 0.43 eV (19%) in rev-vdW-DF2, 0.49 eV (21%) in RPBE. Of 8 differences over 0.3 eV between those cases, r²SCAN+rVV10 had the right sign in 8, and was off by 0.63 eV (39%) on average. Most of the references rest on desorption peaks with an assumed prefactor, and are uncertain by about 15%. The largest misses, on diamond, are each for one mechanism. RPBE has no dispersion term, so can put a state that dispersion binds, as it does a large adsorbed molecule, far too high. The methods' agreement is therefore also counted without it. A value “on a cluster” is a hybrid's on the slab, corrected to the named method on a cluster that is cut from it, and so isn't independent of that hybrid's."], "members": [{"member": "Ge, with both atoms from the first of two neighbouring top atoms that aren't dimerised (GeH–H and GeH–H)", "note": "Its own record lists a doubt.", "r²SCAN+rVV10": 0.88, "CCSD(T) on a cluster": 1.12, "HSE06-D3(BJ)": 0.92, "rev-vdW-DF2": 0.54, "RPBE": 0.4, "ωB97M-V": 1.09}, {"member": "Si, with both atoms from the first of two neighbouring top atoms that aren't dimerised (SiH–H and SiH–H)", "note": "Its own record lists a doubt.", "r²SCAN+rVV10": 1.69, "CCSD(T) on a cluster": 1.86, "HSE06-D3(BJ)": 1.7, "rev-vdW-DF2": 1.46, "RPBE": 1.28, "ωB97M-V": 1.84}], "agreement": {"margin": 0.03, "all methods but CCSD(T) on a cluster and RPBE": {"on_each_member's_sign": {"agree": 2, "disagree": 0}, "on_each_pair's_order": {"agree": 1, "disagree": 0}}, "all methods": {"on_each_member's_sign": {"agree": 2, "disagree": 0}, "on_each_pair's_order": {"agree": 1, "disagree": 0}}, "HSE06-D3(BJ) against r²SCAN+rVV10": {"on_each_member's_sign": {"agree": 2, "disagree": 0}, "on_each_pair's_order": {"agree": 1, "disagree": 0}, "mean_difference": 0.025, "mean_absolute_difference_as_percent_of_the_mean_size": 1.9, "mean_absolute_difference_in_changes_between_members_as_percent_of_their_mean_size": 3.7}, "rev-vdW-DF2 against r²SCAN+rVV10": {"on_each_member's_sign": {"agree": 2, "disagree": 0}, "on_each_pair's_order": {"agree": 1, "disagree": 0}, "mean_difference": -0.285, "mean_absolute_difference_as_percent_of_the_mean_size": 22.2, "mean_absolute_difference_in_changes_between_members_as_percent_of_their_mean_size": 13.6}, "ωB97M-V against r²SCAN+rVV10": {"on_each_member's_sign": {"agree": 2, "disagree": 0}, "on_each_pair's_order": {"agree": 1, "disagree": 0}, "mean_difference": 0.18, "mean_absolute_difference_as_percent_of_the_mean_size": 14.0, "mean_absolute_difference_in_changes_between_members_as_percent_of_their_mean_size": 7.4}, "CCSD(T) on a cluster against r²SCAN+rVV10": {"on_each_member's_sign": {"agree": 2, "disagree": 0}, "on_each_pair's_order": {"agree": 1, "disagree": 0}, "mean_difference": 0.205, "mean_absolute_difference_as_percent_of_the_mean_size": 16.0, "mean_absolute_difference_in_changes_between_members_as_percent_of_their_mean_size": 8.6}, "RPBE against r²SCAN+rVV10": {"on_each_member's_sign": {"agree": 2, "disagree": 0}, "on_each_pair's_order": {"agree": 1, "disagree": 0}, "mean_difference": -0.445, "mean_absolute_difference_as_percent_of_the_mean_size": 34.6, "mean_absolute_difference_in_changes_between_members_as_percent_of_their_mean_size": 8.6}}}]}